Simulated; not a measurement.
{"formula": "Li6Nb2O7", "space_group": "P-1", "property": "orbital make-up of the electronic states", "method": {"name": "r²SCAN, with Löwdin's projections of the states", "program": "our DFT code", "known_error": "In our tests on 61 crystals, our DFT code and VASP agreed within 0.05 eV on a centre and 1 point on a share nine times in ten, but another choice of orbitals often changes a share by 10 to 60% of itself, and typically moves a centre by 0.1 eV, or by 0.3 for an early metal's d and 0.7 for a metal's p."}, "notes": ["Our DFT code projects the states on free atoms' orbitals, made orthogonal by Löwdin's method, and our own script averages over energy, so counts and shares are approximate.", "A shell's centre is the mean energy of the middle 80% of its filled states, over all its element's atoms, and its marks are the means around their 10% and 90% points. Its count includes its share of the bonds, so a formally empty shell has one too.", "What a shell has below the lowest energy that is counted, as in the 2s bands of N, O and F, is left out, so its count can be short.", "Energies are from the valence-band top, and states are counted down to −12 eV. A shell may have gaps between its marks, so its centre is a mean and needn't be a level. Weight in a distant band can pull a mark far out, and the centre too.", "The shares of the highest filled and the lowest empty state are means over any states that are degenerate with them. Those within 0.3 eV can differ, since a flatter band nearby can outweigh that state.", "The rest of the states lies in shells that aren't named, such as most elements' outer s, or in no orbital, as between the atoms. Most metals' empty p shells aren't projected on, so their neighbours' counts and shares take in part of that weight."], "caution": "The crystal's structure or ground state is in some doubt; see the notes after the results.", "values": {"filled_shells": {"Nb 4d": {"electrons_per_atom": 3.0, "centre_eV": -5.04, "lower_mark_eV": -7.2, "upper_mark_eV": -0.4}, "O 2p": {"electrons_per_atom": 5.1, "centre_eV": -5.12, "lower_mark_eV": -6.9, "upper_mark_eV": -3.7}}, "shares_within_0.3_eV_of_the_valence_band_top_percent": {"Nb 4d": 72, "O 2p": 23, "the rest": 5}, "shares_within_0.3_eV_of_the_conduction_band_bottom_percent": {"Nb 4d": 59, "O 2p": 19, "the rest": 22}, "shares_of_the_highest_filled_state_percent": {"Nb 4d": 71, "O 2p": 24, "the rest": 4}, "shares_of_the_lowest_empty_state_percent": {"Nb 4d": 56, "O 2p": 15, "the rest": 29}}, "structure": {"cell": {"a": 5.154, "b": 5.253, "c": 5.937, "alpha": 85.35, "beta": 70.21, "gamma": 76.77}, "sites": [["Li", "2i", 0.2507, 0.5789, 0.4518], ["Li", "2i", 0.2565, 0.1155, 0.1548], ["Li", "2i", 0.3135, 0.1348, 0.688], ["Nb", "2i", 0.2732, 0.6286, 0.9397], ["O", "1a", 0, 0, 0], ["O", "2i", 0.0015, 0.4837, 0.2298], ["O", "2i", 0.4698, 0.7561, 0.1458], ["O", "2i", 0.4877, 0.7522, 0.6389]], "relaxed_in": "r²SCAN", "starting_structure": "a calculated one from the Open Quantum Materials Database"}, "ground_state": {"method": "r²SCAN", "program": "our DFT code", "energy_above_hull_meV_per_atom": 66, "magnetic_order": "none"}, "notes_on_the_results": {"notes": ["The remaining notes are on the crystal's structure and ground state.", "In r²SCAN, a gap as narrow as this crystal's is often half the real one, or less."]}, "run_times": {"this_property": ["Our DFT code, r²SCAN single point with density of states (15 atoms, 6×6×6 k-mesh, 1,320-point k-mesh for the density of states): 32 s on 16 vCPUs (AMD EPYC)."]}}